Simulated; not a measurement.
{"material": "A free film of polar orthorhombic (Pca2₁) Hf0.5Zr0.5O2 with (011) faces, 8 layers of cations thick, at its crystal's own lattice, with 1 × (NH2⁻ added on the polarisation's positive face and H⁺ added on its negative one) in the cell", "series": ["A free film of polar orthorhombic (Pca2₁) Hf0.5Zr0.5O2 with (011) faces, 8 layers of cations thick, at its crystal's own lattice. What changes is what cancels the polarisation's bound charge.", "A free film of a compound in the phase polar orthorhombic (Pca2₁) with (011) faces, 8 layers of cations thick, at its crystal's own lattice, with 1 × (NH2⁻ added on the polarisation's positive face and H⁺ added on its negative one) in the cell. What changes is the compound."], "method": "Plane-wave PAW DFT in VASP 6.6.1, with static nuclei and a 600 eV cutoff, on a neutral periodic film of Zr8Hf8O32H3N with 14 Å of vacuum and a dipole correction. It was cut from the crystal's r²SCAN+rVV10 structure (indexed on a cell of 5.248, 5.039 and 5.061 Å at 90.0°, 90.2° and 90.0°), with a face of 5.248 × 7.142 Å at 89.9°. Hf and Zr fill alternate planes, which cross the film. Energies are on a 2×1 k-mesh that is shifted off Γ. Levels are on a 2×2 one with Γ, which can miss a band's edge, and so are HSE06's energies, as differences from r²SCAN+rVV10's. One-shot HSE06 is HSE06's energy and levels on r²SCAN+rVV10's orbitals, without self-consistency. There is no vibrational energy, substrate or electrode. The learned potential PET-MAD, with an electrostatic term of ours, relaxed 1112 arrangements of a face on 2 cuts of the crystal, with the inside held, and then 38 whole films. With its steps, r²SCAN+rVV10 relaxed 3 structures, and this is the lowest that keeps the phase. The others ended +0.13 and +0.14 eV from it. No larger cell was searched, and no other phase unless the film fell into it. Every atom was free, with no symmetry. The other functionals' values are single points on that structure and on its crystal's. By our own marks, a film keeps its phase if at most a twentieth of its middle layers' bonds break, as few are new, and as vectors they lie within 0.35 Å of the crystal's on average. A bond that moves by over 1.2 Å counts as broken.", "known_errors": ["We have no measured energy for this sort of ending.", "The crystals' ionisation energies in HSE06, one-shot or self-consistent, against 9 from photoemission on oxides and GaN: 7% off on average (our mark is 10%), and 3 are too large in size; the changes between them are 71% off (mark 50%), and 24 of 27 go the right way. This missed our marks.", "A search with twice the effort, from another seed, found a lower form, by over 0.02 J/m², in 3 of 34 films with an ending or moved ions that keep their phase. The largest gain was 0.09 J/m², or 8% of their mean surface energy.", "The records give the forms so found, but a film with no such start may have missed as much.", "With hydrogen on the faces, the levels depend on which of several nearly tied arrangements is lowest. In 33 of our first 94 watered films with several forms, those within 0.1 eV of each other differed by over 0.5 eV in the vacuum's step, and by up to 1.9 eV, or 30% of an ionisation energy.", "In PBEsol, Quantum ESPRESSO's energies for each area differ from VASP's by 1.1% on average, in 82 of our bare films.", "On average over the 306 of our bare Hf0.5Zr0.5O2 films that had both, one-shot HSE06 differs from self-consistent HSE06 by 0.2% in the energy for each area, +0.05 eV (+0.6%) in the ionisation energy and +0.13 eV (+2.4%) in the gap."], "doubts": ["Some of these results are doubtful; see the notes after them."], "thickness_at_the_crystal's_density_nm": 1.43, "r²SCAN+rVV10_phase": "Of the 81 bonds that its middle has as cut, it has broken 0, and it has made 1 new. As vectors they lie 0.10 Å from the crystal's. The coordination there is 6.7. So it keeps its phase.", "energies": {"about": "The film's energy over that of its crystal and the gases, for the area of its two faces, so it's their mean. The cell takes up 1 NH3, as free molecules at 0 K.", "surface_energy_J_per_m2": {"r²SCAN+rVV10": 1.53, "r²SCAN": 1.314, "PBEsol": 1.221, "LDA": 1.38, "one-shot HSE06": 1.216, "HSE06": 1.213, "spread_as_percent_of_the_main_value": 21}, "the_compound's_usual_phase": "monoclinic (P2₁/c)", "the_film's_energy_over_that_phase's_crystal_and_the_gases_meV_per_cation": {"r²SCAN+rVV10": 486.2, "r²SCAN": 439.0, "PBEsol": 412.2, "LDA": 446.8, "one-shot HSE06": 421.7, "HSE06": 421.2}, "its_own_crystal's_part_of_that_meV_per_cation": {"r²SCAN+rVV10": 38.7, "r²SCAN": 54.6, "PBEsol": 55.2, "LDA": 43.3, "one-shot HSE06": 66.1, "HSE06": 66.5}, "energy_of_the_change_from_the_bare_film_eV": {"for": "each pair of charges", "r²SCAN+rVV10": -2.36, "r²SCAN": -2.166, "PBEsol": -2.019, "LDA": -2.331, "one-shot HSE06": -1.963, "HSE06": -1.957, "methods_agree_on_the_sign": "yes"}}, "r²SCAN+rVV10_stress": {"about": "The film's stress beyond its crystal's, as the mean of its two faces. It's positive where a face would shrink, and x is along the cell's first axis.", "surface_stress_N_per_m": {"xx": -0.14, "yy": 3.77, "xy": 0.03}}, "r²SCAN+rVV10_polarisation": {"the_crystal's_bound_charge_by_formal_charges": "0.91 e on each face of the cell (39 μC/cm²), positive on the bottom", "opposite_charge_of_the_moved_ions_e": 1, "cations'_mean_shift_against_the_anions_along_x_y_and_the_normal_A": {"in_the_crystal": [0.016, 0.204, -0.203], "in_the_film's_middle": [0.02, 0.214, -0.213]}, "about_that_shift": "The film's is the crystal's, plus the mean change in each middle cation's offset from the centre of the 8 anions that are its nearest in the unstrained crystal.", "that_shift_in_the_middle_along_the_crystal's_as_percent_of_it": 105}, "levels_eV": {"the_top's_vacuum_over_the_bottom's": {"r²SCAN+rVV10": -0.93, "r²SCAN": -0.94, "PBEsol": -0.79, "LDA": -0.73, "HSE06": -1.09}, "about_the_edges": "Against the vacuum beside each face. The film's own edges are its last filled and first empty levels, wherever in the film they lie. The crystal's edges are those of the bulk, placed by the mean potential at the middle layers' cations, so they leave out surface states and confinement.", "the_film's_own_edges": {"r²SCAN+rVV10": {"top": {"ionisation_energy": 4.87, "electron_affinity": 1.81}, "bottom": {"ionisation_energy": 5.8, "electron_affinity": 2.74}, "gap": 3.07}, "one-shot HSE06": {"top": {"ionisation_energy": 5.54, "electron_affinity": 1.37}, "bottom": {"ionisation_energy": 6.47, "electron_affinity": 2.3}, "gap": 4.17}, "HSE06": {"top": {"ionisation_energy": 5.37, "electron_affinity": 1.42}, "bottom": {"ionisation_energy": 6.46, "electron_affinity": 2.51}, "gap": 3.95}}, "the_crystal's_edges": {"r²SCAN+rVV10": {"top": {"ionisation_energy": 6.15, "electron_affinity": 1.58}, "bottom": {"ionisation_energy": 7.08, "electron_affinity": 2.51}, "gap": 4.58}, "one-shot HSE06": {"top": {"ionisation_energy": 6.91, "electron_affinity": 1.11}, "bottom": {"ionisation_energy": 7.84, "electron_affinity": 2.04}, "gap": 5.79}, "HSE06": {"top": {"ionisation_energy": 6.8, "electron_affinity": 1.09}, "bottom": {"ionisation_energy": 7.9, "electron_affinity": 2.19}, "gap": 5.71}}, "change_in_the_crystal's_ionisation_energy_from_the_bare_film_as_the_faces'_mean": {"r²SCAN+rVV10": 0.37, "one-shot HSE06": 0.37, "HSE06": 0.41, "methods_agree_on_the_sign": "yes"}}, "r²SCAN+rVV10_structure": {"about": "Coordinations are Hoppe's effective ones, with their weighted bond lengths. An anion's charge is Bader's, with its hydrogens'. A face's anions are those down to 1.2 Å under its outer layer of cations.", "space_group_within_0.05_A": "P1", "its_cut_leaves_two_like_faces": false, "the_crystal": {"coordination": 6.8, "bond_A": 2.139, "bader_charge_e": 2.67, "anions": ["4 O on 3 cations at 2.11 Å, -1.33 e", "4 O on 4 cations at 2.18 Å, -1.34 e"]}, "layers_of_cations_from_the_top": {"coordination": [5.3, 6.8, 6.7, 6.7, 6.7, 6.8, 6.5, 5.6], "bond_A": [2.087, 2.146, 2.137, 2.139, 2.14, 2.144, 2.136, 2.096], "bader_charge_e": [2.62, 2.68, 2.67, 2.67, 2.66, 2.66, 2.65, 2.59]}, "spacings_between_them_A": [1.609, 1.877, 1.736, 1.842, 1.72, 1.984, 1.379], "their_changes_from_the_crystal's_percent": [-9.5, 4.6, -2.3, 2.6, -3.2, 10.6, -22.4], "each_face's_anions_and_any_foreign_ones_inside": {"top": ["1 O on 2 cations at 2.06 Å, -1.31 e", "3 O on 3 cations at 2.12 Å, -1.31 e", "1 OH on 2 cations at 2.21 Å, -0.71 e"], "bottom": ["1 NH2 on 1 cation at 2.03 Å, -0.59 e", "1 O on 2 cations at 1.98 Å, -1.25 e", "3 O on 3 cations at 2.10 Å, -1.30 e"]}, "cell_A": [[5.248, 0.0, 0.0], [0.018, 7.142, 0.0], [0.0, 0.0, 29.9]], "fractional_positions": {"H": "0.0026 0.9018 0.7652; 0.0415 0.8246 0.2431; 0.8787 0.0185 0.2348", "O": "0.3850 0.9712 0.7627; 0.2612 0.5012 0.7470; 0.8626 0.8815 0.7446; 0.7282 0.4589 0.7377; 0.1158 0.2144 0.7022; 0.2207 0.7522 0.6864; 0.6195 0.1426 0.6841; 0.7180 0.7182 0.6765; 0.3461 0.4637 0.6437; 0.8491 0.3996 0.6284; 0.2551 0.0064 0.6261; 0.7542 0.9663 0.6155; 0.1141 0.7199 0.5837; 0.2243 0.2563 0.5666; 0.6167 0.6446 0.5656; 0.7259 0.2186 0.5575; 0.3602 0.9633 0.5253; 0.2627 0.5116 0.5063; 0.8595 0.8975 0.5062; 0.7565 0.4713 0.4978; 0.1179 0.2199 0.4667; 0.6080 0.1351 0.4464; 0.2350 0.7626 0.4456; 0.7347 0.7181 0.4360; 0.8445 0.3759 0.3969; 0.3070 0.4715 0.3949; 0.2478 0.0227 0.3849; 0.7474 0.9741 0.3736; 0.6687 0.6151 0.3362; 0.1626 0.7406 0.3341; 0.2539 0.2568 0.3214; 0.7668 0.2433 0.3185", "Zr": "0.4453 0.2347 0.7382; 0.9573 0.9744 0.6766; 0.4537 0.7393 0.6218; 0.9582 0.4786 0.5612; 0.4632 0.2410 0.5030; 0.9570 0.9898 0.4375; 0.4645 0.7521 0.3801; 0.0008 0.4754 0.3384", "Hf": "0.5068 0.7191 0.7351; 0.0070 0.4938 0.6891; 0.5194 0.2316 0.6183; 0.0223 0.9975 0.5628; 0.5279 0.7336 0.4979; 0.0278 0.5060 0.4482; 0.5230 0.2341 0.3730; 0.0200 0.0242 0.3225", "N": "0.9703 0.9403 0.2581"}}, "notes_on_the_results": {"doubts": ["The bare film that its change counts from is only metastable, 0.35 J/m² over one that has left the phase, in r²SCAN+rVV10."]}, "run_times": ["a crystal's r²SCAN+rVV10 relaxation in VASP, with steps from PET-MAD, 2 runs (12 atoms): 255 to 281 s each on 16 vCPUs (AMD EPYC, Intel Xeon).", "a search of the faces with the learned potential PET-MAD, 6 runs (48 to 52 atoms): 279 to 866 s each on 16 vCPUs (AMD EPYC, Intel Xeon).", "a film's r²SCAN+rVV10 relaxation in VASP, with steps from PET-MAD, 9 runs (48 to 52 atoms): 423 to 2,193 s each on 16 vCPUs (AMD EPYC, Intel Xeon).", "relaxations with the learned potential PET-MAD, 2 runs (48 to 52 atoms): 40 to 83 s each on 8 vCPUs (AMD EPYC, Intel Xeon).", "a film's single points in VASP, in r²SCAN+rVV10, r²SCAN, PBEsol and the LDA, with Bader's charges by critic2, 2 runs (48 to 52 atoms): 595 to 1,381 s each on 16 vCPUs (Intel Xeon).", "a film's one-shot HSE06 single point in VASP, after one in r²SCAN+rVV10, 2 runs (48 to 52 atoms): 780 to 1,500 s each on 16 vCPUs (AMD EPYC, Intel Xeon).", "a film's HSE06 single point in VASP, after one in r²SCAN+rVV10, 2 runs (48 to 52 atoms): 4,811 to 5,068 s each on 32 vCPUs (AMD EPYC).", "a crystal's single points in VASP, in r²SCAN+rVV10, r²SCAN, PBEsol and the LDA, with Bader's charges by critic2 (12 atoms): 135 s on 8 vCPUs (AMD EPYC).", "a crystal's one-shot HSE06 single point in VASP, after one in r²SCAN+rVV10, 3 runs (12 atoms): 174 to 210 s each on 8 vCPUs (AMD EPYC).", "a crystal's HSE06 single point in VASP, after one in r²SCAN+rVV10, 3 runs (12 atoms): 929 to 1,441 s each on 32 vCPUs (AMD EPYC).", "a crystal's single points in VASP, in r²SCAN+rVV10, r²SCAN, PBEsol and the LDA, with Bader's charges by critic2, 2 runs (12 atoms): 169 to 322 s each on 16 vCPUs (AMD EPYC).", "a molecule's r²SCAN+rVV10 relaxation in VASP, and its single points in the other functionals (4 atoms): 344 s on 16 vCPUs (Intel Xeon)."]}